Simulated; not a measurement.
{"formula": "YZnAl3", "space_group": "I4mm", "property": "relaxed structure and formation energy", "method": {"name": "r²SCAN", "program": "dft", "known_error": "On alloys and other crystals with few anions or none in our tests, it missed measured formation enthalpies by 0.05 eV per atom and volumes by 1.5% on average. Its competing phases and elements may have used any of our builds. Put on one zero, their energies agreed within 0.13 meV per atom in nine of ten, but about one magnetic run in fifty ended in another state."}, "notes": ["A learned potential took the relaxation's first steps, and DFT finished it. No distortion of lower symmetry was looked for, except any that an order of spins or orbitals brings, so the crystal may be unstable against one.", "The hull is built from a list of measured and predicted phases of these elements, in the same method. Most of those were relaxed by a learned potential and then loosely by DFT, which in a few left the potential's cell as it was.", "In our tests the cohesive energies of 22 transition metals missed by 0.4 eV per atom on average, and a compound carries its elements' errors in proportion.", "The states at the Fermi level are averaged over about 0.1 eV.", "A label such as Al1 counts that element's sites, in the structure's order.", "The formation energy is relative to hcp Y (ferromagnetic in r²SCAN, unlike the real metal; the moments lower that metal by about 40 meV per Y atom), hcp Zn and fcc Al.", "Our list of phases has no other structure of this formula, so none was compared."], "values": {"formation_energy_eV_per_atom": -0.387, "energy_above_hull_meV_per_atom": 33, "cohesive_energy_eV_per_atom": 3.66, "band_gap_eV": 0.0, "states_at_fermi_level_per_eV_per_atom": 0.32, "unenhanced_sommerfeld_coefficient_mJ_per_K2_per_mol_of_atoms": 0.75, "density_g_per_cm3": 4.16, "volume_Å3_per_atom": 18.8, "magnetic_order": "none", "dimensions_of_bonding": 3, "is_polar": true, "nearest_neighbours_Å": {"Zn–Al": 2.39, "Y–Al": 3.16}, "neighbours": {"Y": "12 Al (4 at 3.16, 4 at 3.39 and 4 at 3.48 Å) and 4 Zn at 3.17 Å", "Zn": "5 Al (1 at 2.39 and 4 at 2.54 Å) and 4 Y at 3.17 Å", "Al1": "1 Zn at 2.39 Å, 4 Al at 2.63 Å and 4 Y at 3.16 Å", "Al2": "2 Zn at 2.54 Å, 6 Al (2 at 2.63 and 4 at 2.93 Å) and 4 Y (2 at 3.39 and 2 at 3.48 Å) [distorted cuboctahedron]"}, "lowest_mixture_of_other_formulas": [{"formula": "YZn2Al2", "space_group": "I4/mmm", "share_of_atoms": 0.5, "formation_energy_eV_per_atom": -0.467, "structure_is_by_analogy": true}, {"formula": "YAl3", "space_group": "P6_3/mmc", "share_of_atoms": 0.4, "formation_energy_eV_per_atom": -0.468, "structure_is_from": "the Materials Project"}, {"formula": "Al", "share_of_atoms": 0.1}], "energy_above_that_mixture_meV_per_atom": 33}, "structure": {"cell": {"a": 4.141, "c": 10.963}, "sites": [["Y", "2a", 0, 0, 0], ["Zn", "2a", 0, 0, 0.3894], ["Al", "2a", 0, 0, 0.6073], ["Al", "4b", 0, 0.5, 0.2554]], "relaxed_in": "r²SCAN", "before_relaxation": {"source": "a calculated one from the Alexandria database", "space_group": "I4mm", "cell": {"a": 4.15, "c": 11.115}, "sites": [["Y", "2a", 0, 0, 0], ["Zn", "2a", 0, 0, 0.3903], ["Al", "2a", 0, 0, 0.6074], ["Al", "4b", 0, 0.5, 0.255]]}}, "notes_on_the_results": {"notes": ["No lower state came from starting with parallel or opposed spins."]}, "run_times": {"relaxation_and_ground_state": ["The learned potential PET-MAD, first guess at the structure, which DFT may not use (5 atoms): 10 s on 4 vCPUs (AMD EPYC).", "r²SCAN single point, 10 runs: from 5 s (5 atoms, 400 k-points, light settings) to 13 s (10 atoms, 200 k-points, spin-polarised, light settings) on 4 vCPUs (AMD EPYC), summing to 85 s.", "r²SCAN single point (10 atoms, 288 k-points, spin-polarised, light settings): 8 s on 16 vCPUs (AMD EPYC).", "r²SCAN relaxation, 2 runs (5 atoms): 10 s (400 k-points, 5 steps) and 14 s (864 k-points, 4 steps) on 4 vCPUs (AMD EPYC).", "r²SCAN single point with band energies (5 atoms, 512 k-points, bands at 187 k-points): 13 s on 4 vCPUs (AMD EPYC).", "Together these used 11 vCPU-minutes."]}}